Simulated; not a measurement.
{"formula": "Cs2OsP2", "space_group": "Ibam", "property": "relaxed structure and formation energy", "method": {"name": "r²SCAN+rVV10", "program": "dft"}, "notes": ["A learned potential took the relaxation's first steps, and DFT finished it. No distortion of lower symmetry was looked for, except any that an order of spins or orbitals brings, so the crystal may be unstable against one.", "The values with spin–orbit coupling rest on a further run, with no atom moved. All the others leave it out.", "The hull is built from a list of measured and predicted phases of these elements, in the same method. Most of those were relaxed by a learned potential and then loosely by DFT, which in a few left the potential's cell as it was.", "In our tests the cohesive energies of 22 transition metals missed by 0.4 eV per atom on average, and a compound carries its elements' errors in proportion.", "The states at the Fermi level are averaged over about 0.1 eV.", "The formation energy is relative to bcc Cs, hcp Os and black P (measured enthalpies usually start from red P or else from white P, which lies higher).", "Our list of phases has no other structure of this formula, so none was compared."], "values": {"formation_energy_eV_per_atom": -0.436, "energy_above_hull_meV_per_atom": 64, "cohesive_energy_eV_per_atom": 3.89, "band_gap_eV": 0.0, "states_at_fermi_level_per_eV_per_atom": 0.57, "unenhanced_sommerfeld_coefficient_mJ_per_K2_per_mol_of_atoms": 1.34, "density_g_per_cm3": 5.38, "volume_Å3_per_atom": 31.99, "magnetic_order": "none", "formation_energy_with_spin_orbit_eV_per_atom": -0.429, "band_gap_with_spin_orbit_eV": 0.0, "states_at_fermi_level_with_spin_orbit_per_eV_per_atom": 0.59, "dimensions_of_bonding": 3, "is_polar": false, "nearest_neighbours_Å": {"Os–P": 2.28, "Cs–P": 3.44}, "neighbours": {"Cs": "6 P at 3.44 to 4.04 Å, 2 Os at 3.75 Å and 2 Cs at 3.79 Å", "Os": "4 P at 2.28 Å and 2 Os at 2.97 Å [OsP₄ tetrahedron, angles 99 to 116°]", "P": "2 Os at 2.28 Å (81° apart) and 6 Cs at 3.44 to 4.04 Å"}, "lowest_mixture_of_other_formulas": [{"formula": "CsOsP", "space_group": "P4/nmm", "share_of_atoms": 0.533, "formation_energy_eV_per_atom": -0.433, "structure_is_by_analogy": true}, {"formula": "Cs5P4", "space_group": "C2/m", "share_of_atoms": 0.4, "formation_energy_eV_per_atom": -0.573, "structure_is_from": "Alexandria"}, {"formula": "OsP2", "space_group": "Pnnm", "share_of_atoms": 0.067, "formation_energy_eV_per_atom": -0.609, "structure_is_from": "the Materials Project"}], "energy_above_that_mixture_meV_per_atom": 64}, "structure": {"cell": {"a": 7.746, "b": 13.919, "c": 5.934}, "sites": [["Cs", "8j", 0.1524, 0.3456, 0], ["Os", "4a", 0, 0, 0.25], ["P", "8j", 0.1592, 0.087, 0]], "relaxed_in": "r²SCAN+rVV10", "before_relaxation": {"source": "a guess, made by putting other elements into another crystal's structure, and relaxing or resizing it with learned potentials", "space_group": "Ibam", "cell": {"a": 8.043, "b": 14.413, "c": 5.839}, "sites": [["Cs", "8j", 0.1603, 0.3498, 0], ["Os", "4a", 0, 0, 0.25], ["P", "8j", 0.1531, 0.0867, 0]]}}, "notes_on_the_results": {"notes": ["Through its 4 P, Os shares edges with 2 Os. That count leaves out Cs.", "The relaxed crystal is itself among the listed phases, one built by analogy with a form of Cs₂TiP₂.", "No lower state came from starting with parallel or opposed spins."], "on_the_method": {"known_error": "On compounds with a large volume per atom in our tests, it missed measured formation enthalpies by 0.06 eV per atom and volumes by 1.7% on average. Its competing phases and elements may have used any of our builds. Put on one zero, their energies agreed within 0.13 meV per atom in nine of ten, but about one magnetic run in fifty ended in another state."}}, "run_times": {"relaxation_and_ground_state": ["The learned potential PET-MAD, first guess at the structure, which DFT may not use (10 atoms): 17 s on 4 vCPUs (Intel Xeon).", "r²SCAN+rVV10 single point, 3 runs (10 atoms): from 5 s (120 k-points, light settings) to 13 s (32 k-points, spin-polarised) on 4 vCPUs (AMD EPYC), summing to 24 s.", "r²SCAN+rVV10 single point, 8 runs: from 4 s (10 atoms, 300 k-points) to 22 s (20 atoms, 60 k-points, spin-polarised, light settings) on 16 vCPUs, summing to 91 s.", "r²SCAN+rVV10 relaxation (10 atoms, 120 k-points, 6 steps): 13 s on 16 vCPUs (Intel Xeon).", "r²SCAN+rVV10 single point with band energies (10 atoms, 135 k-points, bands at 132 k-points): 16 s on 16 vCPUs (Intel Xeon).", "r²SCAN+rVV10 single point with density of states (10 atoms, 75 k-points, 600-point k-mesh for the density of states): 11 s on 16 vCPUs (Intel Xeon).", "r²SCAN+rVV10+SOC single point with density of states (10 atoms, 75 k-points, 600-point k-mesh for the density of states): 42 s on 16 vCPUs (Intel Xeon).", "Together these used 49 vCPU-minutes."]}}